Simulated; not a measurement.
{"title": "First ligand exchange, on α-cristobalite SiO₂(101) with 4.9 single silanols per nm²: HfCp₂Cl₂ binds at O–H and loses Cl as HCl", "sort": "first ligand exchange", "process": "Steps of this sort occur in a precursor's half-cycle of atomic layer deposition. These molecules and this surface are one of many combinations that were calculated for comparison, and need not be a working process.", "equation": "O–H* + HfCp₂Cl₂ → O–Hf(C₅H₅)₂Cl* + HCl", "notation": "A star marks what is bound to the surface. Cp is cyclopentadienyl.", "surface": "α-cristobalite SiO₂(101) with 4.9 single silanols per nm²", "molecules": ["HfCp₂Cl₂, dichlorobis(cyclopentadienyl)hafnium", "HCl, hydrogen chloride"], "series": [{"series": "on several surfaces: HfCp₂Cl₂ binds at X–H and loses Cl as HCl", "what_changes": "the surface", "here": "α-cristobalite SiO₂(101) with 4.9 single silanols per nm²"}, {"series": "on α-cristobalite SiO₂(101) with 4.9 single silanols per nm²: M(C₅H₅)₂Cl₂ binds at O–H and loses Cl as HCl", "what_changes": "the central atom M", "here": "Hf"}, {"series": "on α-cristobalite SiO₂(101) with 4.9 single silanols per nm²: Hf(C₅H₅)₂L₂ binds at O–H and loses L as HL", "what_changes": "the ligand L", "here": "Cl"}, {"series": "on α-cristobalite SiO₂(101) with 4.9 single silanols per nm²: a precursor of Hf binds at O–H and loses Cl as HCl", "what_changes": "the rest of the precursor", "here": "HfCp₂Cl₂"}], "method": {"slab": "The slab was cut from the bulk crystal, with two sheets of tetrahedra. Its lowest layers are held at the bulk's places, and their cut bonds are capped with H. Its top was annealed with the learned potential PET-MAD-S 1.6, and r²SCAN+rVV10 then chose among several forms. The cell has r²SCAN+rVV10's own lattice constants. For this record DFT relaxed all but the 40 held atoms of the slab's 112 (Si₃₂H₁₆O₆₄), in a periodic cell of 12.86 by 12.86 Å at 99° (1.63 nm²) that is 27.5 Å high.", "dft": "Plane-wave PAW DFT in our DFT code, with a cutoff of 540 eV (around which the plane waves fade out), the Γ point alone, Gaussian smearing of 0.01 eV and a dipole correction. Each gas is one molecule in a box, at the same cutoff. Structures were converged on r²SCAN+rVV10's own forces, to 0.03 eV/Å unless a doubt says otherwise, by our optimiser, in which a learned potential only chooses the next point. Each energy is then a single point with a search for lower electronic states, magnetic ones included. The values in HSE06-D3(BJ), rev-vdW-DF2, RPBE and ωB97M-V are such single points on r²SCAN+rVV10's structures, and not those methods' own minima or saddles. RPBE has no dispersion term, so can put a state that dispersion binds, as it does a large adsorbed molecule, far too high.", "search": "Paths were searched with the potential PET-MAD (PET-MAD-S 1.6, learned from r²SCAN without spin), with D3(BJ) added. From 16 choices of reacting atoms it relaxed 224 poses with the bonds half made, tried to climb from 36 of them to saddles, and drove the bonds from 20 other starts, and found 31 paths, repeats included. The choices were of these sorts: at an OH bonded to one Si, with that group's own hydrogen; at an OH bonded to one Si, with the proton of a neighbour, an OH bonded to one Si; at an OH bonded to one Si, with that group's own hydrogen, from a start that also touches an OH bonded to one Si. A second learned potential made 186 further searches for saddles and relaxed 200 poses of the adsorbed gas. 9 of the lowest paths were then tried in DFT. The record gives one that runs downhill from the gas if there is one, and otherwise the lowest, preferring those without side reactions. Each saddle has a negative curvature in DFT, and was followed down on both sides. A lower path, or another reaction altogether, may exist. Any barrier between the gas and the path's start wasn't searched for in DFT.", "zero_point_terms": "They are harmonic, from the vibrations of 5 atoms at and around the reacting bonds, with all the others held. Each is for r²SCAN+rVV10's own states, and needn't suit a method whose value is between others. None is given for a value whose free molecule isn't wholly among those atoms.", "warnings": "The optimiser's points go through the program's interface for dynamics, which can warn of a trajectory's energy whenever the search jumps to an unrelated structure. A real change of electronic state at a given structure shows against its single point, and is then listed as a doubt."}, "known_errors": ["This sort of step missed our check against measurements. Against 4 measured apparent activation energies, of silanes with silica's OH and of water with Al–CH₃, with zero-point terms added, r²SCAN+rVV10 was off by 0.27 eV on average (31% of their mean size), and too low in 2. On the same structures the error was 0.26 eV (30%) in HSE06-D3(BJ), 0.28 eV (33%) in rev-vdW-DF2, 0.48 eV (56%) in RPBE. Of 5 differences over 0.3 eV between those cases, r²SCAN+rVV10 had the right sign in 3, and was off by 0.45 eV (55%) on average. One reference was measured in supercritical CO₂, and one is our slope through two measured rates. No barrier of a metal precursor, or on a nitride, was checked. As a rough test of energies, one molecule's ligand exchanges in r²SCAN+rVV10 released this share of a whole cycle's measured heat, which includes the film's condensation: 72% for Al₂O₃.", "In 97 random steps of this kind, searched with one potential, a second search with twice the tries found a path more than 0.1 eV lower, or one with no barrier, in 16, where barriers averaged 0.9 eV. Three slower ones hadn't ended, and neither search can find a mechanism that wasn't among its routes.", "On our structures, mostly of non-metals, VASP's single points repeated 133 of r²SCAN+rVV10's barriers to 0.008 eV on average (1% of their mean size), and 159 reaction energies to 0.012 eV (1%). A finer k-mesh moved such values by under 0.01 eV on average (under 1%), and by 0.17 eV at most.", "Energies are electronic ones, extrapolated to no smearing, with no zero-point, thermal or entropy terms and no spin–orbit coupling. They hold for this slab and coverage, and the slab's size wasn't varied for this case."], "reacting_bonds": {"site_and_mechanism": "at an OH bonded to one Si, with that group's own hydrogen", "bonds_to_form": ["H102–Cl135", "Hf113–O98"], "bonds_to_break": ["O98–H102"], "bonds_free_to_break_or_stay": ["Hf113–Cl135"]}, "outcome": "Two saddles were found on the path. The path's largest rise is from the adsorbed complex to the products apart.", "values": [{"quantity": "barrier", "definition": "The energy of saddle 1 less that of the adsorbed complex. It's the path's largest rise from a minimum to a later saddle. The path itself starts 0.22 eV above the latter, and no barrier between those two was calculated. In RPBE and ωB97M-V, another of the path's saddles or minima gives a larger value, which is the one given.", "eV": {"r²SCAN+rVV10": 0.53, "HSE06-D3(BJ)": 0.54, "rev-vdW-DF2": 0.54, "RPBE": 1.14, "ωB97M-V": 0.52}, "agreement": "The slab's 4 methods with dispersion span 0.02 eV, or 4% of r²SCAN+rVV10's value.", "zero_point_term_to_add_eV": {"r²SCAN+rVV10": -0.01}}, {"quantity": "saddle's energy from the gas", "definition": "The energy of saddle 1 less that of the reactants apart. It's negative where the saddle lies below the gas's level. In RPBE and ωB97M-V, another of the path's saddles or minima gives a larger value, which is the one given.", "eV": {"r²SCAN+rVV10": -0.36, "HSE06-D3(BJ)": -0.48, "rev-vdW-DF2": -0.25, "RPBE": 1.24, "ωB97M-V": -0.42}, "agreement": "The slab's 4 methods with dispersion agree on the sign, and span 0.23 eV, or 64% of r²SCAN+rVV10's value. RPBE, without dispersion, has the opposite sign to r²SCAN+rVV10."}, {"quantity": "reverse barrier", "definition": "The energy of saddle 1 less that of the path's end. It's the largest such rise on the way back from the path's end. In RPBE and ωB97M-V, another of the path's saddles or minima gives a larger value, which is the one given.", "eV": {"r²SCAN+rVV10": 0.4, "HSE06-D3(BJ)": 0.43, "rev-vdW-DF2": 0.4, "RPBE": 0.67, "ωB97M-V": 0.38}, "agreement": "The slab's 4 methods with dispersion span 0.05 eV, or 12% of r²SCAN+rVV10's value.", "zero_point_term_to_add_eV": {"r²SCAN+rVV10": 0.07}}, {"quantity": "largest rise", "definition": "Each method's own largest rise from one state to a later one, between the reactants and the products, among the states that it calculated. In r²SCAN+rVV10 it's from the adsorbed complex to the products apart.", "eV": {"r²SCAN+rVV10": 0.64, "HSE06-D3(BJ)": 0.63, "rev-vdW-DF2": 0.63, "RPBE": 1.24, "ωB97M-V": 0.59}, "agreement": "The slab's 4 methods with dispersion span 0.05 eV, or 8% of r²SCAN+rVV10's value.", "zero_point_term_to_add_eV": {"r²SCAN+rVV10": -0.14}}, {"quantity": "adsorption energy", "definition": "The energy of the adsorbed complex less that of the reactants apart. It's negative where the gas binds, before it reacts. Only places near the reacting sites were searched.", "eV": {"r²SCAN+rVV10": -0.89, "HSE06-D3(BJ)": -1.02, "rev-vdW-DF2": -0.79, "RPBE": 0.11, "ωB97M-V": -0.94}, "agreement": "The slab's 4 methods with dispersion agree on the sign, and span 0.23 eV, or 26% of r²SCAN+rVV10's value. RPBE, without dispersion, has the opposite sign to r²SCAN+rVV10."}, {"quantity": "reaction energy", "definition": "The energy of the products apart less that of the reactants apart. It's negative where the step releases energy. The surface after was relaxed from this path's end, and may not be in its lowest form.", "eV": {"r²SCAN+rVV10": -0.25, "HSE06-D3(BJ)": -0.39, "rev-vdW-DF2": -0.17, "RPBE": 0.7, "ωB97M-V": -0.35}, "agreement": "The slab's 4 methods with dispersion agree on the sign, and span 0.22 eV, or 88% of r²SCAN+rVV10's value. RPBE, without dispersion, has the opposite sign to r²SCAN+rVV10."}, {"quantity": "reaction energy to the lowest product found", "definition": "The same equation's energy, to the lowest product of a separate search over sites and conformers, which a learned potential proposed and DFT relaxed. No path to that product was calculated. This case's series take this value. Its route or site, before it relaxed: at an OH bonded to one Si, with that group's own hydrogen. In it O98 is bonded to Si74 and Hf113.", "eV": {"r²SCAN+rVV10": -0.51, "HSE06-D3(BJ)": -0.63, "rev-vdW-DF2": -0.42, "RPBE": 0.41, "ωB97M-V": -0.58}, "agreement": "The slab's 4 methods with dispersion agree on the sign, and span 0.21 eV, or 41% of r²SCAN+rVV10's value. RPBE, without dispersion, has the opposite sign to r²SCAN+rVV10."}, {"quantity": "reaction energy before anything leaves", "definition": "The energy of the path's end less that of the reactants apart.", "eV": {"r²SCAN+rVV10": -0.75, "HSE06-D3(BJ)": -0.91, "rev-vdW-DF2": -0.65, "RPBE": 0.57, "ωB97M-V": -0.8}, "agreement": "The slab's 4 methods with dispersion agree on the sign, and span 0.26 eV, or 35% of r²SCAN+rVV10's value. RPBE, without dispersion, has the opposite sign to r²SCAN+rVV10."}, {"quantity": "desorption energy of what leaves", "definition": "The energy of the products apart less that of the path's end. It includes the surface's relaxation afterwards, and no barrier to it was searched for.", "eV": {"r²SCAN+rVV10": 0.51, "HSE06-D3(BJ)": 0.53, "rev-vdW-DF2": 0.48, "RPBE": 0.13, "ωB97M-V": 0.44}, "agreement": "The slab's 4 methods with dispersion agree on the sign, and span 0.09 eV, or 18% of r²SCAN+rVV10's value. RPBE, without dispersion, has the same sign as r²SCAN+rVV10.", "zero_point_term_to_add_eV": {"r²SCAN+rVV10": -0.06}}], "notes": ["Where two minima follow each other on the path, the saddle between them wasn't located. They can differ in conformation or in bonding.", "No rate is given, since the barrier or the vibrations that were calculated don't support one."], "states": {"about": "All of these are r²SCAN+rVV10's, unless a key names another method. An atom's number is its place in the cell, and a bonded neighbour is any atom within about 1.3 times the sum of the covalent radii, which at a saddle can be a mere contact. Energies count from the surface before the step, with any arriving gas far away. An imaginary wavenumber is from DFT's curvature along a direction that the optimiser's model gave, so its size is a lower limit. Stiff vibrations are the harmonic ones above 1300 cm⁻¹, of the atoms around the reacting bonds alone. A slab's gap and edges are those of the whole thin slab at its k-points, surface states and underside included, so they aren't the material's own. Where a molecule has no bound empty level, its LUMO is a state of its box. The dipole is the whole cell's, and is positive where its positive end is on top.", "in_order": [{"state": "the surface before the step", "is": "a minimum", "lengths_Å": {"O98–H102": 0.97}, "stiff_vibrations_per_cm": [3731], "bonded_neighbours_Å": {"O98": "H102 0.97, Si74 1.63", "H102": "O98 0.97"}, "bader_charges_e": {"O98": -1.46, "H102": 0.62}, "gap_eV": {"r²SCAN+rVV10": 6.72, "HSE06-D3(BJ)": 7.77}, "band_edges_from_the_vacuum_eV": {"r²SCAN+rVV10": {"highest_filled": -8.31, "lowest_empty": -1.59}, "HSE06-D3(BJ)": {"highest_filled": -9.17, "lowest_empty": -1.4}}, "dipole_e_Å": -0.08}, {"state": "the arriving gas", "is": "a molecule of HfC₁₀H₁₀Cl₂", "lengths_Å": {"Hf113–Cl135": 2.4}, "bonded_neighbours_Å": {"Hf113": "Cl135 2.40, Cl134 2.40, 10 C at 2.48 to 2.53", "Cl135": "Hf113 2.40"}, "bader_charges_e": {"Hf113": 2.25, "Cl135": -0.67}, "homo_lumo_gap_eV": {"r²SCAN+rVV10": 3.87, "HSE06-D3(BJ)": 4.66}}, {"state": "the adsorbed complex", "is": "a minimum off the path, the lowest that was found with the gas whole, which may lie at another site", "energy_eV": -0.89, "lengths_Å": {"Hf113–Cl135": 2.39, "Cl134–H102": 2.09, "H122–O108": 2.33}, "stiff_vibrations_per_cm": [3473], "bonded_neighbours_Å": {"H102": "O98 0.98", "O108": "H112 0.96, Si84 1.62", "Hf113": "Cl135 2.39, Cl134 2.45, 10 C at 2.46 to 2.54", "H122": "C117 1.08", "Cl134": "Hf113 2.45", "Cl135": "Hf113 2.39"}, "bader_charges_e": {"H102": 0.63, "O108": -1.45, "Hf113": 2.25, "H122": 0.1, "Cl134": -0.69, "Cl135": -0.66, "sum over the atoms from the gas": 0.05}, "gap_eV": {"r²SCAN+rVV10": 3.68, "HSE06-D3(BJ)": 4.48}, "dipole_e_Å": 0.0}, {"state": "the path's start", "is": "a minimum", "energy_eV": -0.67, "lengths_Å": {"H102–Cl135": 5.73, "Hf113–O98": 5.3, "O98–H102": 0.97, "Hf113–Cl135": 2.4}}, {"state": "saddle 1", "is": "a saddle", "energy_eV": -0.36, "lengths_Å": {"H102–Cl135": 2.36, "Hf113–O98": 3.01, "O98–H102": 0.97, "Hf113–Cl135": 2.52}, "angles_deg": {"O98–H102–Cl135": 113, "Hf113–Cl135–H102": 81, "H102–O98–Hf113": 92, "Cl135–Hf113–O98": 62}, "imaginary_wavenumber_per_cm": 32, "stiff_vibrations_per_cm": [3719], "bonded_neighbours_Å": {"O98": "H102 0.97, Si74 1.63", "H102": "O98 0.97", "Hf113": "Cl134 2.45, Cl135 2.52, 10 C at 2.45 to 2.54", "Cl135": "Hf113 2.52"}, "bader_charges_e": {"O98": -1.47, "H102": 0.62, "Hf113": 2.26, "Cl135": -0.7}, "gap_eV": {"r²SCAN+rVV10": 4.08, "HSE06-D3(BJ)": 4.9}, "dipole_e_Å": 0.62}, {"state": "intermediate 1", "is": "a minimum", "energy_eV": -0.57, "lengths_Å": {"H102–Cl135": 2.02, "Hf113–O98": 2.32, "O98–H102": 0.99, "Hf113–Cl135": 2.72}}, {"state": "intermediate 2", "is": "a minimum", "energy_eV": -0.47, "lengths_Å": {"H102–Cl135": 1.79, "Hf113–O98": 2.21, "O98–H102": 1.05, "Hf113–Cl135": 3.38}}, {"state": "saddle 2", "is": "a saddle", "energy_eV": -0.45, "lengths_Å": {"H102–Cl135": 1.5, "Hf113–O98": 2.13, "O98–H102": 1.28, "Hf113–Cl135": 3.68}, "angles_deg": {"O98–H102–Cl135": 170, "Hf113–Cl135–H102": 40, "H102–O98–Hf113": 102, "Cl135–Hf113–O98": 49}, "imaginary_wavenumber_per_cm": 320, "bonded_neighbours_Å": {"O98": "Si74 1.64, Hf113 2.13", "H102": "Cl135 1.50", "Hf113": "O98 2.13, Cl134 2.40, 10 C at 2.46 to 2.52", "Cl135": "H102 1.50"}, "bader_charges_e": {"O98": -1.49, "H102": 0.52, "Hf113": 2.31, "Cl135": -0.59}, "gap_eV": {"r²SCAN+rVV10": 3.79, "HSE06-D3(BJ)": 4.63}, "dipole_e_Å": 0.53}, {"state": "the path's end", "is": "a minimum", "energy_eV": -0.75, "lengths_Å": {"H102–Cl135": 1.33, "Hf113–O98": 1.98, "O98–H102": 4.04, "Hf113–Cl135": 4.95}, "stiff_vibrations_per_cm": [2323], "bonded_neighbours_Å": {"O98": "Si74 1.60, Hf113 1.98", "H102": "Cl135 1.33", "Hf113": "O98 1.98, Cl134 2.43, 10 C at 2.47 to 2.54", "Cl135": "H102 1.33"}, "bader_charges_e": {"O98": -1.52, "H102": 0.41, "Hf113": 2.34, "Cl135": -0.44}, "gap_eV": {"r²SCAN+rVV10": 4.11, "HSE06-D3(BJ)": 4.93}, "dipole_e_Å": 0.51}, {"state": "the surface after the step", "is": "a minimum", "lengths_Å": {"Hf113–O98": 1.98}, "bonded_neighbours_Å": {"O98": "Si74 1.60, Hf113 1.98", "Hf113": "O98 1.98, Cl134 2.43, 10 C at 2.48 to 2.55"}, "bader_charges_e": {"O98": -1.51, "Hf113": 2.34}, "gap_eV": {"r²SCAN+rVV10": 4.1, "HSE06-D3(BJ)": 4.92}, "band_edges_from_the_vacuum_eV": {"r²SCAN+rVV10": {"highest_filled": -5.83, "lowest_empty": -1.73}, "HSE06-D3(BJ)": {"highest_filled": -6.26, "lowest_empty": -1.34}}, "dipole_e_Å": 0.66}, {"state": "the leaving gas", "is": "a molecule of HCl", "lengths_Å": {"H102–Cl135": 1.28}, "stiff_vibrations_per_cm": [2971], "bonded_neighbours_Å": {"H102": "Cl135 1.28", "Cl135": "H102 1.28"}, "bader_charges_e": {"H102": 0.29, "Cl135": -0.29}, "homo_lumo_gap_eV": {"r²SCAN+rVV10": 7.77, "HSE06-D3(BJ)": 8.29}}]}, "structures": {"about": "Positions in Å of the reacting groups and the atoms that hold them, with the vacuum along +z. The slab is periodic in its plane, so two bonded atoms may be printed a cell apart. The minima and saddles are r²SCAN+rVV10's.", "the path's start": "Si74 1.24 10.66 12.38; O98 1.50 11.33 13.84; H102 2.42 11.32 14.14; Hf113 0.02 7.64 17.36; C114 0.02 5.75 18.96; C115 -1.11 6.52 19.31; C116 -2.03 6.48 18.24; C117 -1.49 5.65 17.24; C118 -0.23 5.20 17.66; H119 0.89 5.59 19.57; H120 -1.22 7.09 20.22; H121 -2.96 7.02 18.19; H122 -1.93 5.44 16.28; H123 0.44 4.56 17.11; C124 2.02 9.07 16.84; C125 2.41 8.15 17.85; C126 2.39 6.86 17.28; C127 1.95 6.97 15.94; C128 1.75 8.35 15.67; H129 1.91 10.14 16.97; H130 2.67 8.40 18.87; H131 2.64 5.94 17.79; H132 1.80 6.16 15.24; H133 1.39 8.76 14.74; Cl134 -1.36 8.28 15.46; Cl135 -0.47 9.52 18.75", "saddle 1": "Si74 1.21 10.58 12.36; O98 1.28 11.18 13.87; H102 2.06 11.69 14.14; Hf113 0.65 10.47 16.72; C114 -0.25 10.57 19.05; C115 -0.01 11.90 18.66; C116 -0.93 12.23 17.63; C117 -1.71 11.10 17.37; C118 -1.27 10.05 18.22; H119 0.28 10.03 19.82; H120 0.74 12.56 19.07; H121 -0.99 13.17 17.11; H122 -2.48 11.01 16.61; H123 -1.66 9.04 18.24; C124 3.11 9.91 16.75; C125 2.56 9.65 18.02; C126 1.67 8.55 17.90; C127 1.66 8.15 16.54; C128 2.53 9.01 15.83; H129 3.80 10.70 16.50; H130 2.80 10.18 18.93; H131 1.11 8.08 18.69; H132 1.05 7.37 16.12; H133 2.72 8.97 14.77; Cl134 -0.78 9.30 15.11; Cl135 1.83 12.65 16.29", "saddle 2": "Si74 1.15 10.55 12.57; O98 1.10 10.93 14.17; H102 1.82 11.88 14.64; Hf113 0.34 10.04 15.94; C114 -0.82 11.03 17.92; C115 -0.13 12.07 17.25; C116 -0.77 12.28 16.00; C117 -1.81 11.34 15.88; C118 -1.85 10.57 17.07; H119 -0.60 10.65 18.90; H120 0.71 12.63 17.63; H121 -0.46 12.98 15.25; H122 -2.45 11.21 15.02; H123 -2.53 9.75 17.27; C124 2.79 9.65 16.25; C125 2.22 9.90 17.52; C126 1.36 8.82 17.84; C127 1.40 7.90 16.76; C128 2.27 8.42 15.78; H129 3.46 10.31 15.72; H130 2.42 10.77 18.14; H131 0.80 8.69 18.75; H132 0.84 6.99 16.68; H133 2.50 7.96 14.83; Cl134 -1.06 8.36 14.95; Cl135 2.56 12.93 15.43", "the path's end": "Si74 1.18 10.52 12.47; O98 1.02 10.88 14.02; H102 4.26 12.93 15.29; Hf113 0.47 10.28 15.82; C114 -0.62 11.50 17.74; C115 0.14 12.44 16.99; C116 -0.48 12.59 15.73; C117 -1.59 11.71 15.68; C118 -1.68 11.06 16.94; H119 -0.42 11.19 18.76; H120 1.02 12.97 17.32; H121 -0.11 13.20 14.92; H122 -2.23 11.52 14.83; H123 -2.41 10.31 17.21; C124 2.76 10.34 16.75; C125 1.96 9.81 17.79; C126 1.47 8.56 17.36; C127 2.01 8.30 16.07; C128 2.82 9.38 15.71; H129 3.26 11.30 16.77; H130 1.75 10.29 18.73; H131 0.79 7.92 17.91; H132 1.80 7.43 15.47; H133 3.33 9.49 14.77; Cl134 -1.04 8.47 15.22; Cl135 3.81 13.92 16.04"}, "run_times": ["search for the step's paths with the learned potential PET-MAD and D3(BJ) (135 atoms): 7,129 s on 16 vCPUs (Intel Xeon).", "first guesses at the step's saddles with the learned potential PET-MAD and D3(BJ) (135 atoms): 653 s on 16 vCPUs (AMD EPYC).", "searches for saddles and their ends with a learned potential, and not DFT, 3 runs (135 atoms): 42 to 314 s each on one shared H100.", "turning groups about their bonds, with no energies: 2 s on 4 vCPUs (AMD EPYC).", "relaxations with a learned potential, and not DFT, 2 runs (133 to 135 atoms): 46 s each on one shared H100.", "checks of the proposed structures with the learned potential PET-MAD and D3(BJ), 2 runs (135 atoms): 38 to 332 s each on 8 vCPUs (AMD EPYC, Intel Xeon).", "r²SCAN+rVV10 relaxation in our DFT code, with the learned potential PET-MAD choosing the steps, 10 runs (112 to 135 atoms): 40 to 234 s each on 16 vCPUs (AMD EPYC, Intel Xeon, Intel Xeon Platinum 8488C).", "r²SCAN+rVV10 single point in our DFT code, with a search for lower electronic states, 16 runs (112 to 135 atoms): 43 to 306 s each on 16 vCPUs (AMD EPYC, AMD EPYC 9755, AMD EPYC 9R45, Intel Xeon).", "r²SCAN+rVV10 relaxation of a molecule in our DFT code, with the learned potential PET-MAD choosing the steps (23 atoms): 31 s on 16 vCPUs (AMD EPYC).", "r²SCAN+rVV10 single point of a molecule in our DFT code, with a search for lower electronic states (23 atoms): 48 s on 16 vCPUs (AMD EPYC).", "r²SCAN+rVV10 search for saddles and their ends in our DFT code, with the learned potential PET-MAD choosing the steps (135 atoms): 5,425 s on 16 vCPUs (Intel Xeon).", "search for the lowest product with the learned potential PET-MAD and D3(BJ) (135 atoms): 467 s on 16 vCPUs (AMD EPYC).", "r²SCAN+rVV10 relaxation of a molecule in our DFT code, with the learned potential PET-MAD choosing the steps (2 atoms): 31 s on 8 vCPUs (AMD EPYC 9755).", "r²SCAN+rVV10 single point of a molecule in our DFT code, with a search for lower electronic states (2 atoms): 18 s on 8 vCPUs (AMD EPYC 9755).", "rev-vdW-DF2 single point in our DFT code, with a search for lower electronic states, 2 runs (112 to 133 atoms): 34 to 62 s each on 16 vCPUs (AMD EPYC).", "RPBE single point in our DFT code, with a search for lower electronic states, 2 runs (112 to 133 atoms): 29 to 48 s each on 16 vCPUs (AMD EPYC, Intel Xeon).", "HSE06-D3(BJ) single point in our DFT code, with a search for lower electronic states (133 atoms): 659 s on 16 vCPUs (Intel Xeon).", "a run of our DFT code that needed more memory, 2 runs (133 to 135 atoms): 1,146 to 1,401 s each on 16 vCPUs (AMD EPYC, AMD EPYC 9755).", "ωB97M-V single point in our DFT code, with a search for lower electronic states (133 atoms): 1,833 s on 32 vCPUs (Intel Xeon).", "rev-vdW-DF2 single point of a molecule in our DFT code, with a search for lower electronic states (23 atoms): 45 s on 16 vCPUs (AMD EPYC 9755).", "RPBE single point of a molecule in our DFT code, with a search for lower electronic states (23 atoms): 15 s on 16 vCPUs (AMD EPYC).", "HSE06-D3(BJ) single point of a molecule in our DFT code, with a search for lower electronic states (23 atoms): 69 s on 16 vCPUs (Intel Xeon).", "ωB97M-V single point of a molecule in our DFT code, with a search for lower electronic states (23 atoms): 184 s on 16 vCPUs (Intel Xeon).", "rev-vdW-DF2 single point of a molecule in our DFT code, with a search for lower electronic states (2 atoms): 17 s on 8 vCPUs (AMD EPYC 9755).", "RPBE single point of a molecule in our DFT code, with a search for lower electronic states (2 atoms): 13 s on 8 vCPUs (AMD EPYC 9755).", "HSE06-D3(BJ) single point of a molecule in our DFT code, with a search for lower electronic states (2 atoms): 24 s on 8 vCPUs (AMD EPYC 9755).", "ωB97M-V single point of a molecule in our DFT code, with a search for lower electronic states (2 atoms): 70 s on 8 vCPUs (AMD EPYC 9755).", "HSE06-D3(BJ) single point in our DFT code, with a search for lower electronic states (112 atoms): 18 s on one H200.", "ωB97M-V single point in our DFT code, with a search for lower electronic states (112 atoms): 29 s on one H200.", "rev-vdW-DF2 single points on 5 structures in our DFT code, with a search for lower electronic states (135 atoms): 598 s on 16 vCPUs (Intel Xeon).", "RPBE single points on 5 structures in our DFT code, with a search for lower electronic states (135 atoms): 452 s on 16 vCPUs (Intel Xeon).", "HSE06-D3(BJ) single points on 5 structures in our DFT code, with a search for lower electronic states (135 atoms): 3,133 s on 16 vCPUs (Intel Xeon).", "ωB97M-V single points on 5 structures in our DFT code, with a search for lower electronic states (135 atoms): 4,350 s on 32 vCPUs (AMD EPYC 9755).", "r²SCAN+rVV10 force constants by finite differences in our DFT code, 7 runs (23 to 135 atoms): 84 to 636 s each on 16 vCPUs (AMD EPYC, Intel Xeon).", "r²SCAN+rVV10 force constants by finite differences in our DFT code (2 atoms): 43 s on 8 vCPUs (AMD EPYC 9755)."]}